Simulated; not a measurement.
{"formula": "EuAg2InS4", "space_group": "I-42m", "property": "relaxed structure and formation energy", "method": {"name": "r²SCAN", "program": "dft", "known_error": "On compounds other than oxides and halides in our tests, it missed measured formation enthalpies by 0.06 eV per atom and volumes by 1.6% on average. Its competing phases and elements may have used any of our builds. Put on one zero, their energies agreed within 0.13 meV per atom in nine of ten, but about one magnetic run in fifty ended in another state."}, "notes": ["A learned potential took the relaxation's first steps, and DFT finished it. No distortion of lower symmetry was looked for, except any that an order of spins or orbitals brings, so the crystal may be unstable against one.", "The hull is built from a list of measured and predicted phases of these elements, in the same method. Most of those were relaxed by a learned potential and then loosely by DFT, which in a few left the potential's cell as it was.", "In our tests the cohesive energies of 22 transition metals missed by 0.4 eV per atom on average, and a compound carries its elements' errors in proportion.", "The states at the Fermi level are averaged over about 0.1 eV.", "Our list of phases has no other structure of this formula, so none was compared.", "r²SCAN puts Eu's filled 4f levels too high, which narrows the gap of a compound of divalent Eu or closes it, and its volume can be 5% too small.", "r²SCAN can choose the wrong magnetic order in a metal."], "caution": "Some of these results are doubtful; see the notes after them.", "values": {"formation_energy_eV_per_atom": -0.914, "energy_above_hull_meV_per_atom": 40, "cohesive_energy_eV_per_atom": 3.68, "band_gap_eV": 0.0, "states_at_fermi_level_per_eV_per_atom": 0.78, "unenhanced_sommerfeld_coefficient_mJ_per_K2_per_mol_of_atoms": 1.84, "density_g_per_cm3": 5.63, "volume_Å3_per_atom": 22.52, "magnetic_order": "ferromagnetic", "kind_of_order_is_decided_in_this_method": false, "net_moment_μB_per_formula_unit": 6.65, "dimensions_of_bonding": 3, "is_polar": false, "nearest_neighbours_Å": {"In–S": 2.48, "Ag–S": 2.54, "Eu–S": 2.98}, "neighbours": {"Ag": "4 S at 2.54 Å [AgS₄, with angles of 91 and 163°]", "Eu": "8 S (4 at 2.98 and 4 at 3.29 Å) [distorted EuS₈ triangular dodecahedron]", "In": "4 S at 2.48 Å [InS₄ tetrahedron]", "S": "1 In at 2.48 Å, 2 Ag at 2.54 Å and 2 Eu at 2.98 and 3.29 Å"}, "shortest_distances_of_other_pairs_Å": {"Ag–Ag": 3.69, "Eu–In": 3.69, "Ag–Eu": 3.95, "Ag–In": 3.95}, "lowest_mixture_of_other_formulas": [{"formula": "AgInS2", "space_group": "I-42d", "share_of_atoms": 0.5, "formation_energy_eV_per_atom": -0.576, "structure_is_from": "the Materials Project"}, {"formula": "Eu3Ag5S6", "space_group": "C2/m", "share_of_atoms": 0.292, "formation_energy_eV_per_atom": -1.172, "structure_is_by_analogy": true}, {"formula": "Eu3S4", "space_group": "I-43d", "share_of_atoms": 0.146, "formation_energy_eV_per_atom": -2.19, "structure_is_from": "the Materials Project"}, {"formula": "AgS2", "space_group": "Pa-3", "share_of_atoms": 0.062, "formation_energy_eV_per_atom": -0.08, "structure_is_by_analogy": true}], "energy_above_that_mixture_meV_per_atom": 40}, "structure": {"cell": {"a": 6.987, "c": 7.38}, "sites": [["Ag", "4d", 0, 0.5, 0.25], ["Eu", "2a", 0, 0, 0], ["In", "2b", 0, 0, 0.5], ["S", "8i", 0.202, 0.202, 0.3004]], "relaxed_in": "r²SCAN", "before_relaxation": {"source": "a calculated one from the Alexandria database", "space_group": "I-42m", "cell": {"a": 7.033, "c": 7.431}, "sites": [["Ag", "4d", 0, 0.5, 0.25], ["Eu", "2a", 0, 0, 0], ["In", "2b", 0, 0, 0.5], ["S", "8i", 0.2009, 0.2009, 0.2966]]}}, "notes_on_the_results": {"notes": ["Through its 4 S, Ag shares edges with 4 Eu, and corners with 4 Ag (Ag–S–Ag 153°) and 4 In. Through its 8 S, Eu shares edges with 8 Ag and 2 In, and corners with 8 Eu and 4 In. Through its 4 S, In shares edges with 2 Eu, and corners with 8 Ag and 4 Eu.", "The formation energy is relative to fcc Ag, distorted bcc Eu (antiferromagnetic in r²SCAN), tetragonal In and orthorhombic S₈.", "The magnetic order is undecided, since the lowest states are too close to rank with confidence."]}, "run_times": {"relaxation_and_ground_state": ["The learned potential PET-OMat, first guess at the structure, which DFT may not use (8 atoms): 11 s on 4 vCPUs (AMD EPYC).", "r²SCAN single point, 6 runs (8 atoms, spin-polarised): from 8 s (5×5×5 k-mesh, light settings) to 34 s (75 k-points) on 4 vCPUs, summing to 1.8 min.", "r²SCAN single point, 7 runs (spin-polarised): from 15 s (32 atoms, 4×4×4 k-mesh, light settings) to 1.8 min (32 atoms, 128 k-points) on 16 vCPUs, summing to 4.6 min.", "r²SCAN relaxation (8 atoms, 6×6×6 k-mesh, spin-polarised, 6 steps): 22 s on 16 vCPUs (Intel Xeon).", "r²SCAN single point with band energies (8 atoms, 8×8×8 k-mesh, bands at 145 k-points, spin-polarised): 35 s on 16 vCPUs (Intel Xeon).", "Together these used 96 vCPU-minutes."]}}